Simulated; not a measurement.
{"formula": "V1.5Mo1.5B2", "space_group": "P4/mbm", "property": "random alloy", "of": {"alloy": "(V1-xMox)3B2", "x": 0.5}, "method": {"name": "r²SCAN on a special quasirandom cell of 60 atoms, at 0 K and without the entropy of mixing", "program": "The DFT code, and icet 4.0 for the arrangement", "known_error": "We have no test on such alloys, and in our tests on eight alloys of two metals, the mixing energy missed the measured or fitted one by 17 meV per atom on average, and by 48 in Cu–Au."}, "notes": ["Neither end member was found to have moments, and the cell was calculated without spin.", "V is spread evenly over 2 kinds of site, though real atoms may prefer one.", "The formation energy is relative to bcc Mo, bcc V and α-rhombohedral B."], "structure": {"cell": {"a": 5.859, "c": 3.087}, "sites": [[{"V": 0.5, "Mo": 0.5}, "2a", 0, 0, 0], [{"V": 0.5, "Mo": 0.5}, "4h", 0.1771, 0.6771, 0.5], ["B", "4g", 0.3888, 0.8888, 0]], "relaxed_in": "r²SCAN", "starting_structure": "one between the relaxed V3B2 and Mo3B2, both begun in the structure of V3B2, which is a measured one from the Crystallography Open Database"}, "values": {"mixing_energy_meV_per_atom": -32.2, "interaction_parameter_eV_per_shared_site": -0.215, "formation_energy_eV_per_atom": -0.63, "density_g_per_cm3": 7.58, "volume_Å3_per_atom": 10.6, "volume_above_vegards_law_percent": 0.5}, "ground_state": {"method": "r²SCAN", "program": "dft", "energy_above_hull_meV_per_atom": 48}, "notes_on_the_results": {"notes": ["Among measured and predicted phases the hull is of V3Mo3B4 (Amm2), and lies 80 meV per atom below the end members in this structure, from which the mixing energy is taken.", "The mixing energy takes the end members on the cell's own k-points, and would be −32.4 meV per atom with them on their usual meshes. In our tests on small cells of metals, the k-points left errors of up to 4 meV per atom in the mixing energy.", "The structure is the supercell's average, in V3B2's symmetry, and the atoms lie up to 0.07 Å from its sites. A learned potential took the relaxation's first steps, and DFT finished it.", "The crystal lies 48 meV per atom above another structure of this formula, one from Alexandria in space group Amm2. That structure has a formation energy of −0.678 eV per atom and 10.5 Å³ per atom, and is listed with 10 atoms in its primitive cell. On its own mesh of k-points, that structure's gap is zero in r²SCAN."]}, "run_times": {"this_property": ["r²SCAN single point, 15 runs: from 5 s (10 atoms, 80 k-points, spin-polarised) to 17 s (10 atoms, 288 k-points, spin-polarised, light settings) on 4 vCPUs (AMD EPYC), summing to 2.5 min.", "r²SCAN single point, 3 runs: from 20 s (10 atoms, 1,008 k-points) to 3.0 min (60 atoms, 168 k-points) on 16 vCPUs (AMD EPYC), summing to 3.7 min.", "r²SCAN relaxation, 2 runs (10 atoms): 7 s (350 k-points, 5 steps) and 8 s (400 k-points, 6 steps) on 4 vCPUs (AMD EPYC).", "r²SCAN relaxation (60 atoms, 80 k-points, 5 steps): 3.0 min on 16 vCPUs (AMD EPYC).", "r²SCAN single point with band energies, 2 runs (10 atoms): 6 s (448 k-points, bands at 213 k-points) and 8 s (400 k-points, bands at 198 k-points) on 16 vCPUs (AMD EPYC).", "The learned potential PET-MAD, first guess at the structure, which DFT may not use (10 atoms): 14 s on 4 vCPUs (AMD EPYC).", "The learned potential PET-MAD, relaxations of the shaken end members, with the choice of their supercell (60 atoms): 29 s on 4 vCPUs (AMD EPYC).", "icet and the learned potential PET-MAD, search for a special quasirandom structure, and its relaxation to start DFT from (60 atoms): 50 s on 4 vCPUs (AMD EPYC).", "Together these used 2.1 vCPU-hours.", "Its runs, timed or not, include those on its pure end members."]}}